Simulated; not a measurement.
{"formula": "Ce2O3", "space_group": "Ia-3", "property": "magnetic ground state among collinear orders", "method": {"name": "r²SCAN+U (U = 1 eV on Ce)", "program": "dft", "known_error": "On oxides and halides of Ce and uranium we have tested it on only two measured magnets, which are too few to give its error."}, "notes": ["The moments are spins alone, and a site's is that within a sphere whose radius is about 0.4 of its atom's shortest bond.", "A label such as Ce1 counts that element's sites, in the structure's order.", "In our tests on UO₂, CeO₂ and CeF₃, the gap in r²SCAN+U was about 1 to 3 eV too narrow (against the measured gaps in Chen and Kaltsoyannis, J. Phys. Chem. C 126, 11426, 2022; Lukens et al., Chemical Science, 2023; and Itoh et al., Journal of Luminescence, 2009)."], "caution": "Some of these results are doubtful; see the notes after them.", "values": {"magnetic_order": "ferromagnetic", "kind_of_order_is_decided_in_this_method": false, "net_moment_μB_per_formula_unit": 2.0, "magnetisation_T": 0.26, "site_moments_μB": {"Ce1": 0.94, "Ce2": 0.93}, "list_of_orders": [{"order": "parallel spins", "energy_meV_per_magnetic_atom": 0}, {"order": "spins opposed in 1/4 of the Ce1–Ce2 pairs at 3.75 Å, none of the Ce2–Ce2 pairs at 3.76 Å and none at 5.62 Å", "energy_meV_per_magnetic_atom": 0.1}, {"order": "spins opposed in 1/6 of the Ce1–Ce2 pairs at 3.75 Å, 1/3 of the Ce2–Ce2 pairs at 3.76 Å and none at 5.62 Å", "energy_meV_per_magnetic_atom": 0.1}, {"order": "spins opposed in all of the Ce1–Ce2 pairs at 3.75 Å, none of the Ce2–Ce2 pairs at 3.76 Å and none at 5.62 Å", "energy_meV_per_magnetic_atom": 0.3}]}, "structure": {"cell": {"a": 11.23}, "sites": [["Ce", "8a", 0, 0, 0], ["Ce", "24d", 0.279, 0, 0.25], ["O", "48e", 0.101, 0.1394, 0.6292]], "relaxed_in": "r²SCAN+U (U = 1 eV on Ce)", "starting_structure": "a calculated one from the Materials Project"}, "ground_state": {"method": "r²SCAN+U", "program": "dft", "energy_above_hull_meV_per_atom": 0}, "notes_on_the_results": {"notes": ["By their coarse meshes of k-points, the list's energies can be several meV off.", "The lowest orders that were compared lie within 1 meV per magnetic atom of each other, so in this method the crystal would order only below about 10 K, if at all, unless other pairs of spins couple more strongly.", "The magnetic order is undecided, since the lowest states are too close to rank with confidence. One of them has a net moment of 1.2 μB per formula unit, and the values are for another.", "This is the lowest state found from 55 collinear starts. The list's distances and energies, per Ce, are from rougher runs with fewer k-points, on the structure relaxed from parallel spins. With the full k-points, and relaxed only where that promised a gain, the best other state lies 0.1 meV per Ce higher. In the rougher runs, an opposed order at +0.9 meV per Ce has a gap in r²SCAN+U that is 0.14 eV wider than parallel spins'. The list leaves out further states, from +0.1 up.", "The electrons with a U may settle in several states, and the search for others didn't end, so a lower one may have been missed. The moment on Ce is the spin alone, without the orbital moment, which opposes the spin and is usually larger. A run that starts from free atoms' orbitals, with high parallel spins, ends instead in another insulating state. That lies 21 meV per atom above the lowest state that a search of the orbitals finds, with both on a starting guess that a learned potential had relaxed and DFT hadn't."]}}